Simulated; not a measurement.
{"formula": "ZnGe(SO4)3", "space_group": "R3c", "property": "elastic stiffness", "method": {"name": "r²SCAN, from the stresses under strains of about 1% with the atoms relaxed, at 0 K", "program": "dft", "known_error": "In our tests of r²SCAN on semiconductors and insulators without moments, the bulk modulus was typically 6% from the measured one (167 crystals), and the shear modulus 4%, mostly too high (57)."}, "notes": ["The constants are the independent ones, in Voigt's notation, with x along a and y in the plane of a and b.", "The first three moduli are a polycrystal's, as Hill's means of Reuss's and Voigt's bounds, and they give the sound speeds and the Debye temperature. The hydrostatic bulk modulus is a single crystal's, in the limit of zero pressure. The minimum conductivity is Cahill's estimate of what vibrations alone would carry in the same solid fully disordered, at high temperature, and isn't the crystal's.", "An elastically stable crystal can still have unstable vibrations.", "The remaining notes are on the crystal's structure and ground state.", "The gap in r²SCAN is typically 20 to 30% too narrow, by our tests."], "caution": "The crystal's structure or ground state is in some doubt; see the notes after the results.", "values": {"bulk_modulus_GPa": 74.3, "shear_modulus_GPa": 40.2, "young_modulus_GPa": 102, "poisson_ratio": 0.27, "elastically_stable": true, "elastic_constants_GPa": {"C11": 103, "C12": 28.6, "C13": 77.0, "C33": 187, "C44": 57.0, "C14": -14.4}, "density_g_per_cm3": 3.33, "hydrostatic_bulk_modulus_GPa": 64.4, "bulk_modulus_bounds_GPa": [64.4, 84.2], "shear_modulus_bounds_GPa": [36.2, 44.2], "universal_anisotropy_index": 1.4, "bulk_over_shear_modulus": 1.85, "young_moduli_along_x_y_z_GPa": [67.5, 67.5, 96.7], "linear_compressibilities_along_x_y_z_per_TPa": [8.64, 8.64, -1.77], "longitudinal_sound_speed_km_per_s": 6.2, "transverse_sound_speed_km_per_s": 3.47, "mean_sound_speed_km_per_s": 3.87, "debye_temperature_K": 496, "minimum_lattice_thermal_conductivity_W_per_m_K": 1.4}, "structure": {"cell": {"a": 7.963, "c": 23.209}, "sites": [["Zn", "6a", 0, 0, 0.0047], ["Ge", "6a", 0, 0, 0.1988], ["S", "18b", 0.0545, 0.3668, 0.2712], ["O", "18b", 0.0791, 0.2276, 0.5623], ["O", "18b", 0.0938, 0.2137, 0.2485], ["O", "18b", 0.0953, 0.478, 0.6231], ["O", "18b", 0.1925, 0.4379, 0.3225]], "relaxed_in": "r²SCAN", "starting_structure": "a calculated one from the Materials Project"}, "ground_state": {"method": "r²SCAN", "program": "dft", "energy_above_hull_meV_per_atom": 3, "magnetic_order": "none"}, "notes_on_the_results": {"notes": ["The remaining notes are on the crystal's structure and ground state.", "The crystal's relaxation moved far from the starting structure."]}, "run_times": {"this_property": ["r²SCAN relaxation in a fixed cell for the elastic constants, 5 runs (34 atoms, 4×4×4 k-mesh): from 13 s (1 step) to 61 s (6 steps) on 16 vCPUs (AMD EPYC), summing to 4.0 min."]}}